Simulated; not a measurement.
{"formula": "Cu2FeGa", "space_group": "P4/mmm", "property": "altermagnetism and spin splitting", "method": {"name": "r²SCAN", "program": "dft", "known_error": "Its classing of a given order agreed with a second analysis for all 137 antiferromagnets in our tests, so it is as sure as the calculated order and structure."}, "notes": ["The remaining notes are on the crystal's structure and ground state.", "r²SCAN puts the magnetic metals Cr, Fe and Co too low in energy beside many of their compounds, so one that has been made can seem unstable, most of all where that element is among its competing phases.", "r²SCAN can give a metal moments that are too large, or that the real one lacks, and can choose the wrong order."], "structure": {"cell": {"a": 3.63, "c": 3.699}, "sites": [["Cu", "2e", 0, 0.5, 0.5], ["Fe", "1a", 0, 0, 0], ["Ga", "1c", 0.5, 0.5, 0]], "relaxed_in": "r²SCAN", "starting_structure": "a calculated one from the Alexandria database"}, "values": {"is_altermagnet": false, "largest_spin_moment_within_a_sphere_μB": 2.57}, "ground_state": {"method": "r²SCAN", "program": "dft", "energy_above_hull_meV_per_atom": 89, "magnetic_order": "antiferromagnetic"}, "notes_on_the_results": {"notes": ["In the calculated order, spins are parallel out to 3.63 Å, and opposed in all of the Fe–Fe pairs at 3.70 Å and in none at 5.13 Å. The real crystal's pattern can be another.", "It isn't an altermagnet, since a translation takes one spin's atoms to the other's, which makes the two spins' bands the same at every k-point. None of the orders that were searched is one."]}}